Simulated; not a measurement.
{"formula": "NaZnVO4", "space_group": "I-4", "property": "band gap", "method": {"name": "HSE06, without phonons or spin–orbit coupling, but for the values that name the coupling", "program": "dft"}, "notes": ["Coordinates of k are in the reciprocal axes of the conventional cell."], "caution": "The crystal's structure or ground state is in some doubt; see the notes after the results.", "values": {"band_gap_eV": 4.89, "gap_type": "indirect", "valence_top_at": "zone-boundary point k = (0.5, 0.5, 0)", "conduction_bottom_at": "zone-boundary point k = (0, 0, 1)", "least_direct_gap_eV": 5.1, "least_direct_gap_at": "zone-boundary point k = (0, 0, 1)", "band_gap_with_spin_orbit_eV": 4.89}, "structure": {"cell": {"a": 5.162, "c": 7.99}, "sites": [["Na", "2a", 0, 0, 0], ["Zn", "2b", 0, 0, 0.5], ["V", "2c", 0, 0.5, 0.25], ["O", "8g", 0.1579, 0.278, 0.372]], "relaxed_in": "r²SCAN", "starting_structure": "a calculated one from the Alexandria database"}, "ground_state": {"method": "r²SCAN", "program": "dft", "energy_above_hull_meV_per_atom": 20, "band_gap_eV": 3.56, "magnetic_order": "none"}, "notes_on_the_results": {"notes": ["Spin–orbit coupling doesn't change the gap in r²SCAN on this structure, and so is taken not to change HSE06's.", "The remaining notes are on the crystal's structure and ground state.", "Another structure of this formula, one from the Materials Project in space group P6_3, lies 15 meV per atom below the crystal."], "on_the_method": {"known_error": "In our tests on 35 oxides of early transition metals to which it gave over 4 eV, HSE06's gap was always wider than the measured one, mostly an edge of absorption, by 1.0 eV on average."}}, "run_times": {"this_property": ["HSE06 single point (7 atoms, 4×4×4 k-mesh): 7 s on 16 vCPUs (Intel Xeon).", "r²SCAN+SOC single point with band energies (7 atoms, 5×5×5 k-mesh, with a search for the band edges over many further k-points): 8 s on 16 vCPUs (Intel Xeon).", "Together these used 4.0 vCPU-minutes.", "Of these, the runs added for a study of the band edges with spin–orbit coupling (methods run: r²SCAN+SOC) used 2.1 vCPU-minutes.", "A calculation may also rest on runs that weren't added for it."]}}